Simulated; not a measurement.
{"formula": "Li2UV2S6", "space_group": "C2/m", "property": "orbital make-up of the electronic states", "method": {"name": "r²SCAN, with Löwdin's projections of the states", "program": "our DFT code", "known_error": "In our tests on 61 crystals, our DFT code and VASP agreed within 0.05 eV on a centre and 1 point on a share nine times in ten, but another choice of orbitals often changes a share by 10 to 60% of itself, and typically moves a centre by 0.1 eV, or by 0.3 for an early metal's d and 0.7 for a metal's p."}, "notes": ["Our DFT code projects the states on free atoms' orbitals, made orthogonal by Löwdin's method, and our own script averages over energy, so counts and shares are approximate.", "A shell's centre is the mean energy of the middle 80% of its filled states, over all its element's atoms, and its marks are the means around their 10% and 90% points. Its count includes its share of the bonds, so a formally empty shell has one too.", "In reality the 5f states of U are much changed by spin–orbit coupling and by correlation, which are left out, so their figures are only a rough guide.", "The shares of the highest filled and the lowest empty state are means over any states that are degenerate with them. Those within 0.3 eV can differ, since a flatter band nearby can outweigh that state.", "The rest of the states lies in shells that aren't named, such as most elements' outer s, or in no orbital, as between the atoms. Most metals' empty p shells aren't projected on, so their neighbours' counts and shares take in part of that weight.", "The d shell of U is wide enough to take in part of the neighbours' states, so its weight in the filled states can be too high.", "The remaining notes are on the crystal's structure and ground state.", "A partly filled 5f shell has several states in r²SCAN, and a calculation can end in one that is up to 0.1 eV per atom above the lowest, with another gap and another ranking of the magnetic orders.", "The ground state's moments on uranium are the spins alone, without the orbital moments that spin–orbit coupling brings. The real moments on uranium, and their order, may be quite different, or they may vanish.", "r²SCAN puts the filled 5f levels of uranium too high and the empty ones too low, so the real gap may be much wider than r²SCAN's.", "r²SCAN can choose the wrong magnetic order, or give one to a crystal that really has none."], "caution": "The crystal's structure or ground state is in some doubt; see the notes after the results.", "values": {"filled_shells": {"U 6d": {"electrons_per_atom": 2.7, "centre_eV": null, "lower_mark_eV": null, "upper_mark_eV": -2.1}, "U 5f": {"electrons_per_atom": 2.8, "centre_eV": -1.16, "lower_mark_eV": -3.1, "upper_mark_eV": -0.3}, "V 3d": {"electrons_per_atom": 3.7, "centre_eV": -1.72, "lower_mark_eV": -4.8, "upper_mark_eV": -0.2}, "S 3p": {"electrons_per_atom": 4.7, "centre_eV": -3.13, "lower_mark_eV": -4.7, "upper_mark_eV": -1.7}}, "shares_within_0.3_eV_of_the_valence_band_top_percent": {"V 3d": 64, "U 5f": 21, "S 3p": 11, "U 6d": 2, "the rest": 3}, "shares_within_0.3_eV_of_the_conduction_band_bottom_percent": {"V 3d": 74, "S 3p": 15, "U 5f": 8, "U 6d": 1, "the rest": 2}, "shares_of_the_highest_filled_state_percent": {"V 3d": 79, "S 3p": 16, "U 5f": 1, "the rest": 4}, "shares_of_the_lowest_empty_state_percent": {"V 3d": 63, "U 5f": 25, "S 3p": 10, "the rest": 2}}, "structure": {"cell": {"a": 6.277, "b": 10.758, "c": 6.489, "beta": 108.05}, "sites": [["Li", "4g", 0, 0.173, 0], ["U", "2c", 0, 0, 0.5], ["V", "4h", 0, 0.3446, 0.5], ["S", "4i", 0.2723, 0, 0.2577], ["S", "8j", 0.2554, 0.3205, 0.2727]], "relaxed_in": "r²SCAN", "starting_structure": "a calculated one from the Alexandria database"}, "ground_state": {"method": "r²SCAN", "program": "our DFT code", "energy_above_hull_meV_per_atom": 0, "magnetic_order": "antiferromagnetic", "kind_of_order_is_decided_in_this_method": false}, "notes_on_the_results": {"notes": ["Part of U 6d lies far down, among the s bands, which pull its lower mark down to −13.0 eV, and can pull its centre too, which comes out at −5.48 eV, so neither is given as a value.", "Energies are from the valence-band top, and states are counted down to −12 eV, or −17 for U 6d, V 3d and S 3p. A shell may have gaps between its marks, so its centre is a mean and needn't be a level. Weight in a distant band can pull a mark far out, and the centre too.", "The remaining notes are on the crystal's structure and ground state.", "The magnetic order is undecided, since the lowest states are too close to rank with confidence.", "The gap depends on the order: in r²SCAN and on the same k-points, another state, with a net moment of 6.0 μB per formula unit, has a gap that is 0.11 eV narrower."]}, "run_times": {"this_property": ["Our DFT code, r²SCAN single point with density of states (22 atoms, 108 k-points, 605-point k-mesh for the density of states, spin-polarised): 1.9 min on 16 vCPUs (Intel Xeon)."]}}